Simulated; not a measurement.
{"molecule": "MoCl4(NEt2)", "what": "How tetrachloro(diethylamido)molybdenum ionises, takes up an electron and breaks into ions, in the gas", "formula": "C4H10Cl4MoN", "ligands": {"NEt2": "diethylamido"}, "about": "Each species is calculated as one molecule in vacuum, in its lowest form found. Molecules are chosen to fill series, and some have never been made.", "series": ["The ions of MoCl4X, in the gas", "Ions by the loss of Cl from MoCl4X, in the gas", "Ions by the loss of X from MoCl4X, in the gas"], "method": {"program": "PySCF 2.15.1, with density fitting. Our own code converges most of its orbitals, by direct minimisation, moves the atoms, and does some of its sums in a faster order.", "structures": "Relaxed in ωB97X-D3(BJ) and def2-TZVP (def2-SVP on C and H past 12 atoms), with core potentials beyond Kr, and with diffuse s and p functions for an anion. Differences of its forces gave the harmonic vibrations. Hirshfeld's charges and spins rest on spherical, spin-restricted Hartree–Fock atoms in their ground configurations, with fractional fillings.", "search": "A neutral's shapes, conformers and spins were searched with the learned potential OrbMol-v2, and then with DFT. Each ion was relaxed in its likely spins, first in def2-SVP, from the neutral's structure, from forms that the potential proposed and, with up to 8 atoms, from stretched and bent ones. It's the lowest form that any start reached, even if its bonds changed. Other isomers weren't searched for, and may lie lower.", "energies": "Differences of single points on those structures, with all electrons and scalar relativity (X2C), in x2c-TZVPPall with diffuse s, p and d functions (on H, x2c-TZVPall with a diffuse s). Each electronic state is the lowest found in ωB97X-D3(BJ), and the other methods start from it. Open shells are unrestricted, and so is a singlet where that was found to lower it. The main method is ωB97M-V, whose VV10 term is added after convergence, and B2GP-PLYP is a double hybrid. Each species has the spin that is lowest in ωB97M-V, unless all three other functionals put another lower. PBE0, and r²SCAN more so, tend to spread a hole or an extra electron too widely, which makes such ions too stable. An anion counts only if it holds its electron, in ωB97M-V and at its own structure, since the energy of one that doesn't depends on the basis.", "shared_terms": "Every method's value includes the same spin–orbit shift, from two-component X2C with Boettger's screening, in a split-valence basis, with 30% exact and 70% non-collinear Slater exchange, whose spin part is scaled where a transition metal's spin would otherwise change. In tests that scaling itself lowered a state by up to 0.14 eV (2% of an ionisation energy), and which states had it isn't recorded. The shift can also miss much of a degenerate level's lowering, which matters most in small radicals of heavy metals. Adiabatic values and thresholds are for 0 K, with the same unscaled zero-point energies. Vertical ones have none. An affinity is positive where the anion lies below the neutral.", "neutrals_whose_search_was_refined_in_PBE0-D3(BJ)_in_dft": ["MoCl4", "NEt2"]}, "checks_against_measurements": ["On 24 measured vertical ionisation energies of transition metals' compounds (d⁰ and d¹⁰ halides and oxides, metallocenes and two carbonyls), ωB97M-V is off by a mean of 0.22 eV (2.3%), which passes the limit of 5% that was set beforehand, as do its trends. It had no case like this one, so this counts as unchecked.", "On 23 measured adiabatic ionisation energies of transition metals' compounds (small oxides, carbonyls, Cp compounds and three monofluorides), ωB97M-V is off by a mean of 0.22 eV (2.9%), which passes the limit of 5% that was set beforehand, as do its trends. It had no case like this one, so this counts as unchecked.", "On 36 measured adiabatic electron affinities of transition metals' compounds (mostly oxides and carbonyls, with only two halides), ωB97M-V is off by a mean of 0.20 eV (9.8%), which passes the limit of 12% that was set beforehand, as do its trends. It had no case like this one, so this counts as unchecked.", "On 14 measured vertical detachment energies (two thirds of them of metal halides' closed-shell anions), ωB97M-V is off by a mean of 0.13 eV (2.7%), but that is too few to judge. It gave no value for 1 more. Its mean signed error is -2.0%, and its largest is 0.22 eV. Its differences between related molecules are 17% off, and 5 of the 5 that are clearly not zero have the right sign. The other methods' mean errors are PBE0-D3(BJ) 11.1% on 14, r²SCAN-D4 15.0% on 14, B2GP-PLYP-D3(BJ) 5.4% on 14, CCSD(T) 1.2% on 14.", "On 16 measured thresholds of dissociative ionisation (of halomethanes, three hydrides and three carbonyls), ωB97M-V is off by a mean of 0.25 eV (2.1%), which passes the limit of 3% that was set beforehand, as do its trends. It had no case like this one, so this counts as unchecked.", "Vertical affinities and the other thresholds have no check of their own."], "check_of_the_search": "120 of these molecules, of up to 25 atoms, were drawn at random and calculated again from other starts, with twice the search. Of 63 main-group ones, 59 kept their ionisation energies and adiabatic affinity within 0.05 eV (about 0.5% of an ionisation energy), and in 1 a value changed by over 0.2 eV or only one search found the ion. Of 57 with a transition metal, 54 kept their ionisation energies and adiabatic affinity within 0.05 eV (about 0.5% of an ionisation energy), and in none a value changed by over 0.2 eV or only one search found the ion.", "check_in_a_second_code": "Psi4 1.11 repeated ωB97M-V's single points for 56 small molecules drawn at random, from its own first guess and with no search for the electronic state. Of 99 adiabatic ionisation energies and affinities, 88 agree within 0.02 eV (about 0.2% of an ionisation energy, or 1% of an affinity), and 9 differ by over 0.1 eV. In 8 of those Psi4's total energies are the higher, as they would be if it stopped in a higher state. The median difference is 0.3 meV. ", "doubts": ["Some of these results are doubtful; see the notes after them."], "ionisation": {"vertical_ionisation_energy": {"eV": {"ωB97M-V": 8.53, "PBE0-D3(BJ)": 8.22, "r²SCAN-D4": 7.86, "B2GP-PLYP-D3(BJ)": 7.83}, "agreement": "They agree on its sign, and span 0.70 eV (8% of ωB97M-V's).", "of_which_eV": {"spin–orbit": 0.0}}, "adiabatic_ionisation_energy": {"eV": {"ωB97M-V": 8.43, "PBE0-D3(BJ)": 8.13, "r²SCAN-D4": 7.85, "B2GP-PLYP-D3(BJ)": 7.81}, "agreement": "They agree on its sign, and span 0.62 eV (7% of ωB97M-V's).", "of_which_eV": {"zero-point": 0.0, "spin–orbit": 0.0}}, "the_ion's_relaxation_from_the_neutral's_structure_in_ωB97M-V_eV": -0.11, "the_orbital_that_is_emptied_in_ωB97M-V": {"percent_on": {"Mo 4d": 63, "Cl 3p": 34}, "rms_radius_Å": 1.7, "without_that_electron_it_is_a": "singlet"}}, "attachment": {"vertical_electron_affinity": {"eV": {"ωB97M-V": 2.91, "PBE0-D3(BJ)": 2.7, "r²SCAN-D4": 2.47, "B2GP-PLYP-D3(BJ)": 2.57}, "agreement": "They agree on its sign, and span 0.44 eV (15% of ωB97M-V's).", "of_which_eV": {"spin–orbit": 0.0}}, "adiabatic_electron_affinity": {"eV": {"ωB97M-V": 3.7, "PBE0-D3(BJ)": 3.43, "r²SCAN-D4": 3.27, "B2GP-PLYP-D3(BJ)": 3.35}, "agreement": "They agree on its sign, and span 0.43 eV (12% of ωB97M-V's).", "of_which_eV": {"zero-point": 0.02, "spin–orbit": 0.0}}, "anion's_vertical_detachment_energy": {"eV": {"ωB97M-V": 3.94, "PBE0-D3(BJ)": 3.65, "r²SCAN-D4": 3.36, "B2GP-PLYP-D3(BJ)": 3.8}, "agreement": "They agree on its sign, and span 0.58 eV (15% of ωB97M-V's).", "of_which_eV": {"spin–orbit": -0.01}}, "the_ion's_relaxation_from_the_neutral's_structure_in_ωB97M-V_eV": -0.77, "the_extra_electron's_orbital_in_the_relaxed_anion_in_ωB97M-V": {"percent_on": {"Mo 4d": 69, "Cl 3p": 28}, "rms_radius_Å": 1.6, "without_that_electron_it_is_a": "doublet"}}, "breaking": {"a_threshold_is": "The least energy that an electron has to bring, for two parts at rest in their lowest forms. An ion can appear later than that, since no barrier or rate of breaking is calculated, and attachment happens only at the molecule's resonances, which aren't calculated either. A negative threshold means that the step gives out energy. To break a bond into neutrals or an ion pair, an electron usually has to excite the molecule first, which can take several eV more than the energy given. Only the breaks that are listed were calculated, and another, such as one within a ligand or the loss of H2 or HX, may need less.", "breaks": [{"parts": [{"species": "MoCl3(NEt2)", "name": "trichloro(diethylamido)molybdenum", "spins": {"MoCl3(NEt2)": "triplet", "MoCl3(NEt2)⁺": "doublet", "MoCl3(NEt2)⁻": "quartet"}, "in_ωB97M-V_eV": {"adiabatic ionisation energy": 7.53, "adiabatic electron affinity": 2.24}}, {"species": "Cl", "name": "chlorine atom", "spins": {"Cl": "doublet", "Cl⁺": "triplet", "Cl⁻": "singlet"}, "in_ωB97M-V_eV": {"adiabatic ionisation energy": 12.99, "adiabatic electron affinity": 3.59}}], "thresholds": [{"bond dissociation energy at 0 K": "MoCl4(NEt2) → MoCl3(NEt2) + Cl", "eV": {"ωB97M-V": 2.23, "PBE0-D3(BJ)": 2.37, "r²SCAN-D4": 2.58, "B2GP-PLYP-D3(BJ)": 2.5}, "agreement": "They agree on its sign, and span 0.35 eV (16% of ωB97M-V's).", "of_which_eV": {"zero-point": -0.06, "spin–orbit": -0.04}}, {"dissociative ionisation": "e⁻ + MoCl4(NEt2) → MoCl3(NEt2)⁺ + Cl + 2 e⁻", "eV": {"ωB97M-V": 9.76, "PBE0-D3(BJ)": 9.69, "r²SCAN-D4": 9.7, "B2GP-PLYP-D3(BJ)": 9.89}, "agreement": "They agree on its sign, and span 0.20 eV (2% of ωB97M-V's).", "of_which_eV": {"zero-point": -0.04, "spin–orbit": -0.04}, "dissociation_energy_of_MoCl4(NEt2)⁺_into_these_in_ωB97M-V_eV": 1.33}, {"dissociative ionisation": "e⁻ + MoCl4(NEt2) → MoCl3(NEt2) + Cl⁺ + 2 e⁻", "eV": {"ωB97M-V": 15.22, "PBE0-D3(BJ)": 15.34, "r²SCAN-D4": 15.6, "B2GP-PLYP-D3(BJ)": 15.39}, "agreement": "They agree on its sign, and span 0.38 eV (2% of ωB97M-V's).", "of_which_eV": {"zero-point": -0.06, "spin–orbit": -0.01}, "dissociation_energy_of_MoCl4(NEt2)⁺_into_these_in_ωB97M-V_eV": 6.79}, {"dissociative attachment": "e⁻ + MoCl4(NEt2) → MoCl3(NEt2)⁻ + Cl", "eV": {"ωB97M-V": -0.01, "PBE0-D3(BJ)": 0.33, "r²SCAN-D4": 0.65, "B2GP-PLYP-D3(BJ)": 0.53}, "agreement": "They leave its sign open, as one is within 0.05 eV of zero, and span 0.66 eV.", "of_which_eV": {"zero-point": -0.09, "spin–orbit": -0.04}, "dissociation_energy_of_MoCl4(NEt2)⁻_into_these_in_ωB97M-V_eV": 3.69}, {"dissociative attachment": "e⁻ + MoCl4(NEt2) → MoCl3(NEt2) + Cl⁻", "eV": {"ωB97M-V": -1.36, "PBE0-D3(BJ)": -1.15, "r²SCAN-D4": -0.99, "B2GP-PLYP-D3(BJ)": -1.01}, "agreement": "They agree on its sign, and span 0.37 eV (27% of ωB97M-V's).", "of_which_eV": {"zero-point": -0.06, "spin–orbit": 0.0}, "dissociation_energy_of_MoCl4(NEt2)⁻_into_these_in_ωB97M-V_eV": 2.34}, {"ion pair": "e⁻ + MoCl4(NEt2) → MoCl3(NEt2)⁺ + Cl⁻ + e⁻", "eV": {"ωB97M-V": 6.17, "PBE0-D3(BJ)": 6.17, "r²SCAN-D4": 6.13, "B2GP-PLYP-D3(BJ)": 6.39}, "agreement": "They agree on its sign, and span 0.26 eV (4% of ωB97M-V's).", "of_which_eV": {"zero-point": -0.04, "spin–orbit": 0.0}}]}, {"parts": [{"species": "MoCl4", "name": "molybdenum tetrachloride", "spins": {"MoCl4": "triplet", "MoCl4⁺": "doublet", "MoCl4⁻": "quartet"}, "in_ωB97M-V_eV": {"adiabatic ionisation energy": 8.97, "adiabatic electron affinity": 2.92}}, {"species": "NEt2", "name": "diethylaminyl radical", "spins": {"NEt2": "doublet", "NEt2⁺": "singlet", "NEt2⁻": "singlet"}, "in_ωB97M-V_eV": {"adiabatic ionisation energy, to NEt2⁺ (rearranged)": 5.09, "adiabatic electron affinity": 0.66}, "notes": ["NEt2⁺ has 1 stretched or broken C–H bond (1.97 Å) and 1 new N–H contact at a bonding distance (1.02 Å).", "In the search's def2-SVP, the lowest form with the neutral's bonds is a triplet 3.6 eV higher, which may not be a minimum."]}], "thresholds": [{"bond dissociation energy at 0 K": "MoCl4(NEt2) → MoCl4 + NEt2", "eV": {"ωB97M-V": 1.75, "PBE0-D3(BJ)": 1.8, "r²SCAN-D4": 1.81, "B2GP-PLYP-D3(BJ)": 2.19}, "agreement": "They agree on its sign, and span 0.44 eV (25% of ωB97M-V's).", "of_which_eV": {"zero-point": -0.16, "spin–orbit": 0.0}}, {"dissociative ionisation": "e⁻ + MoCl4(NEt2) → MoCl4⁺ + NEt2 + 2 e⁻", "eV": {"ωB97M-V": 10.72, "PBE0-D3(BJ)": 10.6, "r²SCAN-D4": 10.42, "B2GP-PLYP-D3(BJ)": 10.8}, "agreement": "They agree on its sign, and span 0.38 eV (4% of ωB97M-V's).", "of_which_eV": {"zero-point": -0.14, "spin–orbit": 0.0}, "dissociation_energy_of_MoCl4(NEt2)⁺_into_these_in_ωB97M-V_eV": 2.29}, {"dissociative ionisation": "e⁻ + MoCl4(NEt2) → MoCl4 + NEt2⁺ (rearranged) + 2 e⁻", "eV": {"ωB97M-V": 6.84, "PBE0-D3(BJ)": 6.97, "r²SCAN-D4": 7.07, "B2GP-PLYP-D3(BJ)": 7.25}, "agreement": "They agree on its sign, and span 0.41 eV (6% of ωB97M-V's).", "of_which_eV": {"zero-point": -0.03, "spin–orbit": 0.0}, "dissociation_energy_of_MoCl4(NEt2)⁺_into_these_in_ωB97M-V_eV": -1.58}, {"dissociative attachment": "e⁻ + MoCl4(NEt2) → MoCl4⁻ + NEt2", "eV": {"ωB97M-V": -1.17, "PBE0-D3(BJ)": -0.89, "r²SCAN-D4": -0.7, "B2GP-PLYP-D3(BJ)": -0.48}, "agreement": "They agree on its sign, and span 0.69 eV (59% of ωB97M-V's).", "of_which_eV": {"zero-point": -0.19, "spin–orbit": 0.0}, "dissociation_energy_of_MoCl4(NEt2)⁻_into_these_in_ωB97M-V_eV": 2.53}, {"dissociative attachment": "e⁻ + MoCl4(NEt2) → MoCl4 + NEt2⁻", "eV": {"ωB97M-V": 1.09, "PBE0-D3(BJ)": 1.22, "r²SCAN-D4": 1.21, "B2GP-PLYP-D3(BJ)": 1.52}, "agreement": "They agree on its sign, and span 0.43 eV (39% of ωB97M-V's).", "of_which_eV": {"zero-point": -0.24, "spin–orbit": 0.0}, "dissociation_energy_of_MoCl4(NEt2)⁻_into_these_in_ωB97M-V_eV": 4.79}, {"ion pair": "e⁻ + MoCl4(NEt2) → MoCl4⁻ + NEt2⁺ (rearranged) + e⁻", "eV": {"ωB97M-V": 3.92, "PBE0-D3(BJ)": 4.27, "r²SCAN-D4": 4.56, "B2GP-PLYP-D3(BJ)": 4.59}, "agreement": "They agree on its sign, and span 0.67 eV (17% of ωB97M-V's).", "of_which_eV": {"zero-point": -0.06, "spin–orbit": 0.0}}]}], "notes": ["In ωB97M-V the lowest dissociative ionisation here is e⁻ + MoCl4(NEt2) → MoCl4 + NEt2⁺ (rearranged) + 2 e⁻, at 6.84 eV. It's the lowest in the other methods too.", "Of the thresholds given, the lowest whose ion keeps its own bonds is e⁻ + MoCl4(NEt2) → MoCl3(NEt2)⁺ + Cl + 2 e⁻, at 9.76 eV.", "In ωB97M-V the form found of MoCl4(NEt2)⁺ lies 1.58 eV above MoCl4 and NEt2⁺ (rearranged), so it's at best metastable, and a loose complex of those would be lower.", "In ωB97M-V the lowest dissociative attachment here is e⁻ + MoCl4(NEt2) → MoCl3(NEt2) + Cl⁻, at -1.36 eV. It's the lowest in the other methods too."]}, "structures": [{"species": "MoCl4(NEt2)", "spin": "doublet", "⟨S²⟩_in_ωB97M-V": 0.76, "starts_relaxed": {"by the learned potential": 36, "by DFT": 3}, "in_ωB97X-D3(BJ)": {"parts": [{"part": "Mo", "count": 1, "Hirshfeld_charge_e": 0.67, "Hirshfeld_spin": 0.84}, {"part": "Cl", "count": 2, "distances_Å": {"Mo–Cl": 2.253}, "Hirshfeld_charge_e": -0.17, "Hirshfeld_spin": 0.04}, {"part": "Cl", "count": 2, "distances_Å": {"Mo–Cl": 2.33}, "Hirshfeld_charge_e": -0.26, "Hirshfeld_spin": 0.07}, {"part": "NEt2", "count": 1, "distances_Å": {"Mo–N": 1.821}, "Hirshfeld_charge_e": 0.21, "Hirshfeld_spin": -0.06}], "angles_degrees": {"Cl–Mo–Cl": [87, 88, 126, 169], "Cl–Mo–N": [95, 117]}, "zero_point_energy_eV": 3.981, "atoms_Å": "Mo 0.000 0.000 0.000; Cl 2.207 0.379 0.253; Cl 0.523 -2.187 -0.611; Cl -1.143 0.139 -1.937; Cl -0.297 2.297 0.255; C -2.063 -2.599 2.037; C -2.183 -1.238 1.364; N -0.942 -0.458 1.490; C -0.458 -0.049 2.817; C -1.438 0.890 3.507; H -1.197 -3.146 1.639; H -2.970 -3.187 1.832; H -1.960 -2.507 3.129; H -2.388 -1.362 0.291; H -3.006 -0.636 1.782; H -0.268 -0.961 3.406; H 0.512 0.450 2.676; H -2.383 0.385 3.756; H -1.652 1.757 2.865; H -0.994 1.254 4.446"}}, {"species": "MoCl4(NEt2)⁺", "spin": "singlet", "spins_relaxed": ["singlet", "triplet"], "electronic_energies_of_other_low_spins_over_this_one_eV": {"triplet": {"ωB97M-V": 0.35, "PBE0-D3(BJ)": 0.44, "r²SCAN-D4": 0.56, "B2GP-PLYP-D3(BJ)": 0.93}}, "starts_relaxed": {"by the learned potential": 60, "by DFT": 6}, "in_ωB97X-D3(BJ)": {"parts": [{"part": "Mo", "count": 1, "Hirshfeld_charge_e": 0.79}, {"part": "Cl", "count": 2, "distances_Å": {"Mo–Cl": 2.201}, "Hirshfeld_charge_e": -0.01}, {"part": "Cl", "count": 2, "distances_Å": {"Mo–Cl": 2.274}, "Hirshfeld_charge_e": -0.11}, {"part": "NEt2", "count": 1, "distances_Å": {"Mo–N": 1.801}, "Hirshfeld_charge_e": 0.46}], "angles_degrees": {"Cl–Mo–Cl": [88, 89, 121, 175], "Cl–Mo–N": [93, 119]}, "zero_point_energy_eV": 3.985, "atoms_Å": "Mo 0.000 0.000 0.000; Cl 2.096 0.455 0.494; Cl 0.452 -2.212 0.269; Cl -0.607 -0.446 -2.067; Cl -0.305 2.213 -0.418; C -3.697 0.364 1.339; C -2.561 -0.611 1.062; N -1.237 -0.009 1.308; C -0.913 0.584 2.620; C -1.094 -0.411 3.759; H -3.759 0.634 2.403; H -4.645 -0.118 1.061; H -3.589 1.280 0.739; H -2.603 -1.514 1.695; H -2.583 -0.957 0.017; H 0.124 0.949 2.576; H -1.557 1.475 2.717; H -0.486 -1.313 3.597; H -2.146 -0.702 3.889; H -0.760 0.064 4.692"}}, {"species": "MoCl4(NEt2)⁻", "spin": "triplet", "⟨S²⟩_in_ωB97M-V": 2.02, "spins_relaxed": ["singlet", "triplet"], "electronic_energies_of_other_low_spins_over_this_one_eV": {"singlet": {"ωB97M-V": 0.37, "PBE0-D3(BJ)": 0.38, "r²SCAN-D4": 0.4, "B2GP-PLYP-D3(BJ)": 0.38, "note": "This is a mixture of spins (⟨S²⟩ is 1.00 in ωB97M-V), so the pure singlet's gap may differ much. It's probably about twice as large."}}, "starts_relaxed": {"by the learned potential": 60, "by DFT": 6}, "in_ωB97X-D3(BJ)": {"parts": [{"part": "Mo", "count": 1, "Hirshfeld_charge_e": 0.56, "Hirshfeld_spin": 1.68}, {"part": "Cl", "count": 2, "distances_Å": {"Mo–Cl": 2.331}, "Hirshfeld_charge_e": -0.33, "Hirshfeld_spin": 0.06}, {"part": "Cl", "count": 2, "distances_Å": {"Mo–Cl": 2.408}, "Hirshfeld_charge_e": -0.36, "Hirshfeld_spin": 0.1}, {"part": "NEt2", "count": 1, "distances_Å": {"Mo–N": 1.877}, "Hirshfeld_charge_e": -0.19, "Hirshfeld_spin": 0.01}], "angles_degrees": {"Cl–Mo–Cl": [88, 141, 168], "Cl–Mo–N": [96, 109]}, "zero_point_energy_eV": 3.961, "atoms_Å": "Mo 0.000 0.000 0.000; Cl 2.180 -0.807 0.181; Cl -0.532 -1.989 -1.248; Cl -1.386 1.199 -1.441; Cl 0.786 2.113 0.845; C -1.516 -2.858 1.995; C -2.026 -1.491 1.544; N -0.964 -0.477 1.538; C -0.734 0.128 2.856; C -1.709 1.266 3.148; H -0.744 -3.210 1.296; H -2.341 -3.590 2.004; H -1.085 -2.817 3.008; H -2.447 -1.566 0.535; H -2.833 -1.139 2.212; H -0.825 -0.666 3.618; H 0.296 0.502 2.896; H -2.756 0.922 3.114; H -1.575 2.064 2.404; H -1.520 1.685 4.151"}}], "notes_on_the_results": {"doubts": ["ωB97M-V lies 0.35 eV outside the other functionals' range for e⁻ + MoCl4(NEt2) → MoCl4⁻ + NEt2⁺ (rearranged) + e⁻ (and over 0.3 eV for the adiabatic ionisation energy, the vertical ionisation energy and 1 more threshold), so the main value is unsure. In smaller compounds of transition metals where it did so, CCSD(T) usually lay towards the others.", "In the reference determinant of B2GP-PLYP-D3(BJ), MoCl3(NEt2)⁺ is a mixture of spins (⟨S²⟩ is 1.02, against 0.75 for a pure doublet), which makes B2GP-PLYP-D3(BJ) less sure.", "In the reference determinant of B2GP-PLYP-D3(BJ), MoCl4(NEt2) at the anion's structure is a mixture of spins (⟨S²⟩ is 1.07, against 0.75 for a pure doublet), which makes B2GP-PLYP-D3(BJ) less sure."]}, "run_times": ["search over shapes, conformers and spins, with the learned potential OrbMol-v2, 2 runs (19 to 20 atoms): 60 to 108 s each on 4 vCPUs (AMD EPYC, Intel Xeon).", "ωB97X-D3(BJ) relaxations of a neutral species, with its vibrations, and its single points in four functionals and with spin–orbit coupling, and its ions at that structure, its Hartree–Fock orbitals and its dipole in small fields, in PySCF, 2 runs (19 to 20 atoms): 3,662 to 4,343 s each on 16 vCPUs (AMD EPYC).", "search over the ions' shapes, conformers and spins, with the learned potential OrbMol-v2, 4 runs (5 to 20 atoms): 22 to 305 s each on 4 vCPUs (AMD EPYC).", "ωB97X-D3(BJ) relaxations of a cation, with its vibrations, and its single points in four functionals and with spin–orbit coupling, in PySCF, 2 runs (19 to 20 atoms): 1,866 to 2,611 s each on 16 vCPUs (AMD EPYC, Intel Xeon).", "ωB97X-D3(BJ) relaxations of an anion, with its vibrations, and its single points in four functionals and with spin–orbit coupling, in PySCF, 2 runs (19 to 20 atoms): 5,459 to 7,699 s each on 16 vCPUs (AMD EPYC, Intel Xeon).", "ωB97X-D3(BJ) relaxations of a neutral species, with its vibrations, and its single points in four functionals and with spin–orbit coupling, and its ions at that structure, its Hartree–Fock orbitals and its dipole in small fields, in PySCF, 2 runs (1 to 15 atoms): 20 to 705 s each on 4 vCPUs (AMD EPYC).", "ωB97X-D3(BJ) relaxations of a cation, with its vibrations, and its single points in four functionals and with spin–orbit coupling, in PySCF, 2 runs (1 to 15 atoms): 14 to 371 s each on 4 vCPUs (AMD EPYC).", "ωB97X-D3(BJ) relaxations of an anion, with its vibrations, and its single points in four functionals and with spin–orbit coupling, in PySCF, 2 runs (1 to 15 atoms): 13 to 432 s each on 4 vCPUs (AMD EPYC).", "ωB97X-D3(BJ) relaxations of a neutral species, with its vibrations, and its single points in four functionals and with spin–orbit coupling, and its ions at that structure, its Hartree–Fock orbitals and its dipole in small fields, in PySCF (5 atoms): 1,168 s on 8 vCPUs (AMD EPYC).", "ωB97X-D3(BJ) relaxations of a cation, with its vibrations, and its single points in four functionals and with spin–orbit coupling, in PySCF (5 atoms): 556 s on 8 vCPUs (AMD EPYC).", "ωB97X-D3(BJ) relaxations of an anion, with its vibrations, and its single points in four functionals and with spin–orbit coupling, in PySCF (5 atoms): 1,162 s on 8 vCPUs (AMD EPYC)."]}